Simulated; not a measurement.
{"formula": "La6Sb2Te3Se", "space_group": "C2/m", "property": "Mössbauer parameters", "of": {"nucleus": "121Sb"}, "method": {"name": "r²SCAN+rVV10", "program": "dft", "known_error": "In our tests its isomer shifts missed 16 measured ones by 0.5 mm/s on average, and its quadrupole couplings missed 83 measured ones of various elements, three of them Sb's, by 10% in the median."}, "notes": ["The parameters are for atoms at rest. Velocities are for the γ ray of 37.13 keV. The coupling is eQVzz, for the ground level's tabulated quadrupole moment Q of −543 mb (Stone, IAEA, INDC(NDS)-0833, 2021).", "The isomer shift is against InSb, from the density at the nucleus by a straight line that is fitted to the measured shifts of 16 sites. In our tests that line put InSb itself at +0.47 mm/s, and not at zero. How well it ranks similar crystals hasn't been tested.", "Spin–orbit coupling is left out, which can move the gradients at and beside Sb and Te. In our tests it moved some heavy elements' by next to nothing, and Bi's in Bi₂Se₃ by over half."], "caution": "Some of these results are doubtful; see the notes after them.", "values": {"sites": {"Sb": {"isomer_shift_mm_per_s": 1.19, "quadrupole_coupling_mm_per_s": -0.55, "Vzz_1e21_V_per_m2": 1.26, "asymmetry": 0.64, "Vzz_axis": "at 45° to its shortest bond (to La)"}}}, "structure": {"cell": {"a": 19.848, "b": 4.535, "c": 9.107, "beta": 103.76}, "sites": [["La", "4i", 0.1592, 0, 0.5837], ["La", "4i", 0.1684, 0, 0.079], ["La", "4i", 0.4997, 0, 0.2676], ["Sb", "4i", 0.3346, 0, 0.1682], ["Te", "2a", 0, 0, 0], ["Te", "4i", 0.3309, 0, 0.6653], ["Se", "2c", 0, 0, 0.5]], "relaxed_in": "r²SCAN+rVV10", "starting_structure": "a calculated one from the Alexandria database"}, "ground_state": {"method": "r²SCAN+rVV10", "program": "dft", "energy_above_hull_meV_per_atom": 12, "magnetic_order": "none"}, "notes_on_the_results": {"notes": ["At Sb, a coarser mesh of k-points changes the quadrupole coupling by 0.03 mm/s.", "By Löwdin's projections, Sb's valence shell holds 1.51 s and 3.87 p electrons, of which the p orbital along the axis of Vzz holds 1.30 electrons, and the two across it 1.29 each on average. These counts move charge from anions to cations, so they compare only between sites with like neighbours, and to about 0.03 electron. In our tests an imbalance of under 0.2 electron followed the gradient poorly. In a few test crystals an s electron was worth about −19 mm/s of shift, and a p electron +1."]}, "run_times": {"this_property": ["r²SCAN+rVV10 single point with electric field gradients, 2 runs (12 atoms): 24 s (240 k-points) and 39 s (525 k-points) on 16 vCPUs (AMD EPYC).", "r²SCAN+rVV10 single point (12 atoms, 240 k-points): 36 s on 16 vCPUs (AMD EPYC).", "Together these used 26 vCPU-minutes."]}}